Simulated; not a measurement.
{"formula": "RhAuBi2", "space_group": "P-3m1", "property": "orbital make-up of the electronic states", "method": {"name": "r²SCAN, with Löwdin's projections of the states", "program": "our DFT code", "known_error": "In our tests on 61 crystals, our DFT code and VASP agreed within 0.05 eV on a centre and 1 point on a share nine times in ten, but another choice of orbitals often changes a share by 10 to 60% of itself, and typically moves a centre by 0.1 eV, or by 0.3 for an early metal's d and 0.7 for a metal's p."}, "notes": ["Our DFT code projects the states on free atoms' orbitals, made orthogonal by Löwdin's method, and our own script averages over energy, so counts and shares are approximate.", "A shell's centre is the mean energy of the middle 80% of its filled states, over all its element's atoms, and its marks are the means around their 10% and 90% points. Its count includes its share of the bonds, so a formally empty shell has one too.", "Energies are from the Fermi level, and states are counted down to −12 eV, or −17 for Bi 6s and Bi 6p. A shell may have gaps between its marks, so its centre is a mean and needn't be a level. Weight in a distant band can pull a mark far out, and the centre too.", "Densities of states are of both spins, and are converged to about 5%, except beside narrow peaks and in dips. Those at the Fermi level are averaged over about 0.1 eV, so beside a steep edge they take in its tail.", "The rest of the states lies in shells that aren't named, such as most elements' outer s, or in no orbital, as between the atoms. Most metals' empty p shells aren't projected on, so their neighbours' counts and shares take in part of that weight.", "These states are calculated without spin–orbit coupling, which would split Au 5d and Bi 6p."], "structure": {"cell": {"a": 4.4, "c": 5.595}, "sites": [["Rh", "1a", 0, 0, 0], ["Au", "1b", 0, 0, 0.5], ["Bi", "2d", "1/3", "2/3", 0.2161]], "relaxed_in": "r²SCAN", "starting_structure": "a calculated one from the Open Quantum Materials Database"}, "values": {"filled_shells": {"Rh 4d": {"electrons_per_atom": 8.5, "centre_eV": -2.21, "lower_mark_eV": -4.5, "upper_mark_eV": -0.9}, "Au 5d": {"electrons_per_atom": 9.7, "centre_eV": -4.66, "lower_mark_eV": -5.5, "upper_mark_eV": -2.9}, "Bi 6s": {"electrons_per_atom": 1.8, "centre_eV": -11.04, "lower_mark_eV": -12.3, "upper_mark_eV": -5.0}, "Bi 6p": {"electrons_per_atom": 3.1, "centre_eV": -3.33, "lower_mark_eV": -5.9, "upper_mark_eV": -0.6}}, "states_at_the_fermi_level_per_eV_per_atom": 0.57, "mean_states_per_eV_per_atom_in_ranges_from_the_fermi_level": {"−1.5 to 0 eV": 0.71, "−0.3 to 0 eV": 0.55, "0 to 0.3 eV": 0.56, "0 to 1.5 eV": 0.4}, "shares_at_the_fermi_level_percent": {"Bi 6p": 50, "Rh 4d": 31, "Au 5d": 8, "Bi 6s": 5, "the rest": 7}, "states_at_the_fermi_level_per_eV_per_atom_of_its_element": {"Rh 4d": 0.7, "Au 5d": 0.18, "Bi 6s": 0.054, "Bi 6p": 0.56}}, "ground_state": {"method": "r²SCAN", "program": "our DFT code", "energy_above_hull_meV_per_atom": 54, "magnetic_order": "none"}, "notes_on_the_results": {"notes": ["Within 1.5 eV of the Fermi level the density of states, per eV and atom and averaged over about 0.1 eV, is highest (1.15) at the lower end of that range. Within 1.5 eV of the Fermi level it is lowest (0.22) at +0.80 eV."]}, "run_times": {"this_property": ["Our DFT code, r²SCAN single point with density of states (4 atoms, 567 k-points, 3,468-point k-mesh for the density of states): 27 s on 4 vCPUs (AMD EPYC)."]}}